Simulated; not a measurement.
{"series": "the step X–H + H in a bond of the channel → bare X + H₂, in a cell of charge +1 (X is the site's own atom), at the dangling bonds in a stack of SiO₂ on strained Si₀.₇₅Ge₀.₂₅(110)", "what_changes": "the site", "about": "These values are gathered from the members' own records, and the series may have further members that aren't given here. A pair of members is compared in the methods that have both. The methods disagree on it if two put it in opposite orders, each by more than any stated margin, and it's otherwise too close to tell if one is within that margin. Signs are counted likewise. A percentage is null where the mean size is within the margin. Agreement between methods doesn't show that they're right.", "quantities": [{"quantity": "the barrier from the start, in eV", "methods_and_checks": ["Plane-wave PAW DFT, with waves that fade out about a cutoff of 510 eV and end at 561, the one k-point (¼, ¼, ¼) and 0.01 eV of Gaussian smearing. A learned potential proposed each route, and r²SCAN and HSE06 each relaxed its ends and its elastic band, unless a member's note says otherwise. The other hybrids are single points on HSE06's path, and the other functionals on r²SCAN's. Each member has its own lowest route, so the partner atoms can differ, as well as what the series changes. A route has a start and an end. Each is this route's own local minimum, with the reactants or the products side by side, and their lowest form can lie well under it. A site alone was relaxed once from the clean stack's structure, with no search for lower forms. Against 10 measured activation energies of H₂'s reaction with dangling bonds and of the H's loss, with zero-point terms, HSE06 was 0.35 eV off on average (16% of their size). That missed our marks, but beat predicting no change between like cases. The others' mean misses were: HISS 0.36 eV (17%), r²SCAN 0.39 eV (18%). At the Si and Ge of a channel, its barriers counted from H₂ in the gas were on average 0.33 eV too low (21%), and its energies to free an H atom 0.48 eV too high (18%). Some of the measured barriers count from H₂ dissolved in the oxide, which could move that first error by 0.1 eV (6%) either way. Those are all in Si, SiGe, SiC or SiO₂, and no other material's, passivant's or step's energy was checked."], "members": [{"member": "a dangling bond on Si, backed by three Si (a centre of the Pb family), at H121, 0.9 Å into the Si₀.₇₅Ge₀.₂₅ from interface 1, strained Si₀.₇₅Ge₀.₂₅(110) under SiO₂", "HSE06": 0.93, "HISS": 1.09, "r²SCAN": 0.93}, {"member": "a dangling bond on Si, backed by three Si (a centre of the Pb family), at H124, 0.7 Å into the Si₀.₇₅Ge₀.₂₅ from interface 2, strained Si₀.₇₅Ge₀.₂₅(110) under SiO₂", "note": "In HSE06 and r²SCAN the end's H₂ is stretched, so it is bound to the site and not free. In HSE06 the program warned that an end may lie above its minimum, which would make the barrier from it too low. The two paths differ in whether Si8–H233 changes, so some of the functionals' spread may come from that.", "HSE06": 0.88, "HISS": 1.02, "r²SCAN": 0.87}, {"member": "a dangling bond on Si, backed by two O and one Si, at H123, 1.4 Å into the amorphous SiO₂ from interface 1, strained Si₀.₇₅Ge₀.₂₅(110) under SiO₂", "HSE06": 1.43, "HISS": 1.61, "r²SCAN": 1.38}, {"member": "a dangling bond on Si, backed by two Si and one Ge, at H125, 0.8 Å into the Si₀.₇₅Ge₀.₂₅ from interface 2, strained Si₀.₇₅Ge₀.₂₅(110) under SiO₂", "note": "In HSE06 the program warned that an end may lie above its minimum, which would make the barrier from it too low. In HSE06 the path passes a well of at least 0.34 eV, so it is more than one step, and only one of its tops was climbed. In HSE06 the path dips at least 0.14 eV under its end on that side of the top, so the barrier from that dip is higher. In r²SCAN another route's start, with the reactants placed otherwise, lies 0.28 eV under this one's, so the barrier from there is that much higher.", "HSE06": 0.66, "HISS": 0.76, "r²SCAN": 0.64}], "agreement": {"margin": 0.05, "all methods": {"on_each_member's_sign": {"agree": 4, "disagree": 0}, "on_each_pair's_order": {"agree": 5, "disagree": 0, "too_close_to_tell": 1}}, "HISS against HSE06": {"on_each_member's_sign": {"agree": 4, "disagree": 0}, "on_each_pair's_order": {"agree": 5, "disagree": 0, "too_close_to_tell": 1}, "mean_difference": 0.145, "mean_absolute_difference_as_percent_of_the_mean_size": 14.9, "mean_absolute_difference_in_changes_between_members_as_percent_of_their_mean_size": 11.0}, "r²SCAN against HSE06": {"on_each_member's_sign": {"agree": 4, "disagree": 0}, "on_each_pair's_order": {"agree": 5, "disagree": 0, "too_close_to_tell": 1}, "mean_difference": -0.02, "mean_absolute_difference_as_percent_of_the_mean_size": 2.1, "mean_absolute_difference_in_changes_between_members_as_percent_of_their_mean_size": 6.8}}}, {"quantity": "the reverse barrier, in eV", "methods_and_checks": ["Plane-wave PAW DFT, with waves that fade out about a cutoff of 510 eV and end at 561, the one k-point (¼, ¼, ¼) and 0.01 eV of Gaussian smearing. A learned potential proposed each route, and r²SCAN and HSE06 each relaxed its ends and its elastic band, unless a member's note says otherwise. The other hybrids are single points on HSE06's path, and the other functionals on r²SCAN's. Each member has its own lowest route, so the partner atoms can differ, as well as what the series changes. A route has a start and an end. Each is this route's own local minimum, with the reactants or the products side by side, and their lowest form can lie well under it. A site alone was relaxed once from the clean stack's structure, with no search for lower forms. Against 10 measured activation energies of H₂'s reaction with dangling bonds and of the H's loss, with zero-point terms, HSE06 was 0.35 eV off on average (16% of their size). That missed our marks, but beat predicting no change between like cases. The others' mean misses were: HISS 0.36 eV (17%), r²SCAN 0.39 eV (18%). At the Si and Ge of a channel, its barriers counted from H₂ in the gas were on average 0.33 eV too low (21%), and its energies to free an H atom 0.48 eV too high (18%). Some of the measured barriers count from H₂ dissolved in the oxide, which could move that first error by 0.1 eV (6%) either way. Those are all in Si, SiGe, SiC or SiO₂, and no other material's, passivant's or step's energy was checked."], "members": [{"member": "a dangling bond on Si, backed by three Si (a centre of the Pb family), at H121, 0.9 Å into the Si₀.₇₅Ge₀.₂₅ from interface 1, strained Si₀.₇₅Ge₀.₂₅(110) under SiO₂", "HSE06": 0.58, "HISS": 0.62, "r²SCAN": 0.6}, {"member": "a dangling bond on Si, backed by three Si (a centre of the Pb family), at H124, 0.7 Å into the Si₀.₇₅Ge₀.₂₅ from interface 2, strained Si₀.₇₅Ge₀.₂₅(110) under SiO₂", "note": "In HSE06 and r²SCAN the end's H₂ is stretched, so it is bound to the site and not free. In HSE06 the program warned that an end may lie above its minimum, which would make the barrier from it too low. The two paths differ in whether Si8–H233 changes, so some of the functionals' spread may come from that.", "HSE06": 0.68, "HISS": 0.75, "r²SCAN": 0.63}, {"member": "a dangling bond on Si, backed by two O and one Si, at H123, 1.4 Å into the amorphous SiO₂ from interface 1, strained Si₀.₇₅Ge₀.₂₅(110) under SiO₂", "HSE06": 1.21, "HISS": 1.36, "r²SCAN": 1.14}, {"member": "a dangling bond on Si, backed by two Si and one Ge, at H125, 0.8 Å into the Si₀.₇₅Ge₀.₂₅ from interface 2, strained Si₀.₇₅Ge₀.₂₅(110) under SiO₂", "note": "In HSE06 the program warned that an end may lie above its minimum, which would make the barrier from it too low. In HSE06 the path passes a well of at least 0.34 eV, so it is more than one step, and only one of its tops was climbed. In HSE06 the path dips at least 0.14 eV under its end on that side of the top, so the barrier from that dip is higher. In r²SCAN another route's start, with the reactants placed otherwise, lies 0.28 eV under this one's, so the barrier from there is that much higher.", "HSE06": 0.5, "HISS": 0.5, "r²SCAN": 0.61}], "agreement": {"margin": 0.05, "all methods": {"on_each_member's_sign": {"agree": 4, "disagree": 0}, "on_each_pair's_order": {"agree": 3, "disagree": 0, "too_close_to_tell": 3}}, "HISS against HSE06": {"on_each_member's_sign": {"agree": 4, "disagree": 0}, "on_each_pair's_order": {"agree": 6, "disagree": 0}, "mean_difference": 0.065, "mean_absolute_difference_as_percent_of_the_mean_size": 8.8, "mean_absolute_difference_in_changes_between_members_as_percent_of_their_mean_size": 21.5}, "r²SCAN against HSE06": {"on_each_member's_sign": {"agree": 4, "disagree": 0}, "on_each_pair's_order": {"agree": 3, "disagree": 0, "too_close_to_tell": 3}, "mean_difference": 0.0025, "mean_absolute_difference_as_percent_of_the_mean_size": 8.4, "mean_absolute_difference_in_changes_between_members_as_percent_of_their_mean_size": 27.4}}}, {"quantity": "the reaction energy, in eV", "methods_and_checks": ["Plane-wave PAW DFT, with waves that fade out about a cutoff of 510 eV and end at 561, the one k-point (¼, ¼, ¼) and 0.01 eV of Gaussian smearing. A learned potential proposed each route, and r²SCAN and HSE06 each relaxed its ends and its elastic band, unless a member's note says otherwise. The other hybrids are single points on HSE06's path, and the other functionals on r²SCAN's. Each member has its own lowest route, so the partner atoms can differ, as well as what the series changes. A route has a start and an end. Each is this route's own local minimum, with the reactants or the products side by side, and their lowest form can lie well under it. A site alone was relaxed once from the clean stack's structure, with no search for lower forms. Against 10 measured activation energies of H₂'s reaction with dangling bonds and of the H's loss, with zero-point terms, HSE06 was 0.35 eV off on average (16% of their size). That missed our marks, but beat predicting no change between like cases. The others' mean misses were: HISS 0.36 eV (17%), r²SCAN 0.39 eV (18%). At the Si and Ge of a channel, its barriers counted from H₂ in the gas were on average 0.33 eV too low (21%), and its energies to free an H atom 0.48 eV too high (18%). Some of the measured barriers count from H₂ dissolved in the oxide, which could move that first error by 0.1 eV (6%) either way. Those are all in Si, SiGe, SiC or SiO₂, and no other material's, passivant's or step's energy was checked."], "members": [{"member": "a dangling bond on Si, backed by three Si (a centre of the Pb family), at H121, 0.9 Å into the Si₀.₇₅Ge₀.₂₅ from interface 1, strained Si₀.₇₅Ge₀.₂₅(110) under SiO₂", "HSE06": 0.35, "HISS": 0.46, "r²SCAN": 0.33}, {"member": "a dangling bond on Si, backed by three Si (a centre of the Pb family), at H124, 0.7 Å into the Si₀.₇₅Ge₀.₂₅ from interface 2, strained Si₀.₇₅Ge₀.₂₅(110) under SiO₂", "note": "In HSE06 and r²SCAN the end's H₂ is stretched, so it is bound to the site and not free. In HSE06 the program warned that an end may lie above its minimum, which would make the barrier from it too low. The two paths differ in whether Si8–H233 changes, so some of the functionals' spread may come from that.", "HSE06": 0.2, "HISS": 0.27, "r²SCAN": 0.25}, {"member": "a dangling bond on Si, backed by two O and one Si, at H123, 1.4 Å into the amorphous SiO₂ from interface 1, strained Si₀.₇₅Ge₀.₂₅(110) under SiO₂", "HSE06": 0.21, "HISS": 0.25, "r²SCAN": 0.24}, {"member": "a dangling bond on Si, backed by two Si and one Ge, at H125, 0.8 Å into the Si₀.₇₅Ge₀.₂₅ from interface 2, strained Si₀.₇₅Ge₀.₂₅(110) under SiO₂", "note": "In HSE06 the program warned that an end may lie above its minimum, which would make the barrier from it too low. In HSE06 the path passes a well of at least 0.34 eV, so it is more than one step, and only one of its tops was climbed. In HSE06 the path dips at least 0.14 eV under its end on that side of the top, so the barrier from that dip is higher. In r²SCAN another route's start, with the reactants placed otherwise, lies 0.28 eV under this one's, so the barrier from there is that much higher.", "HSE06": 0.17, "HISS": 0.26, "r²SCAN": 0.03}], "agreement": {"margin": 0.05, "all methods": {"on_each_member's_sign": {"agree": 3, "disagree": 0, "too_close_to_tell": 1}, "on_each_pair's_order": {"agree": 3, "disagree": 0, "too_close_to_tell": 3}}, "HISS against HSE06": {"on_each_member's_sign": {"agree": 4, "disagree": 0}, "on_each_pair's_order": {"agree": 3, "disagree": 0, "too_close_to_tell": 3}, "mean_difference": 0.0775, "mean_absolute_difference_as_percent_of_the_mean_size": 33.3, "mean_absolute_difference_in_changes_between_members_as_percent_of_their_mean_size": 41.8}, "r²SCAN against HSE06": {"on_each_member's_sign": {"agree": 3, "disagree": 0, "too_close_to_tell": 1}, "on_each_pair's_order": {"agree": 3, "disagree": 0, "too_close_to_tell": 3}, "mean_difference": -0.02, "mean_absolute_difference_as_percent_of_the_mean_size": 25.8, "mean_absolute_difference_in_changes_between_members_as_percent_of_their_mean_size": 112.7}}}]}